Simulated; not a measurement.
{"material": "amorphous Ta₄₇Lu₂₇Hf₂₆ oxide", "nominal_atomic_percent": {"Hf": 8.39, "Lu": 8.71, "O": 67.74, "Ta": 15.16}, "how_its_cells_were_made": "The learned potential PET-MAD-S 1.6 cooled 6 melts of about 100 atoms (starting temperature 4400 to 4500 K) at 98 to 99 K/ps, with its pressure corrected to DFT's, to 45% of their starting temperature, and then to 300 K in a few ps. VASP, in r²SCAN+rVV10 without spin, then relaxed each glass's atoms and volume at 0 K. Springs kept the hot anions from pairing. So fast a quench leaves more disorder than a real glass has, and the composition may really crystallise or unmix.", "cell": "Number 5 of 6. One cell's values scatter about the glass's.", "atoms_in_the_cell": {"Hf": 8, "Lu": 9, "O": 67, "Ta": 15}, "structure": {"method": "A learned potential's quench, last relaxed in r²SCAN+rVV10 by our DFT code.", "cubic_cell_side_angstrom": 10.897, "positions_angstrom": {"Hf": [[6.28, 2.13, 8.46], [6.25, 1.03, 4.98], [1.53, 1.46, 1.67], [9.34, 1.53, 3.23], [9.57, 3.21, 10.72], [7.25, 9.59, 7.81], [7.82, 10.84, 0.01], [9.7, 5.34, 7.76]], "Lu": [[1.26, 2.85, 8.46], [6.13, 8.5, 4.76], [5.73, 8.41, 10.76], [7.78, 6.1, 2.15], [10.57, 6.59, 4.73], [0.05, 10.86, 10.01], [2.41, 8.42, 1.22], [0.46, 3.2, 5.1], [9.63, 7.72, 10.25]], "O": [[0.53, 2.04, 10.9], [0.13, 9.11, 8.72], [2.8, 9.21, 7.36], [4.54, 1.59, 9.38], [2.16, 3.03, 6.48], [8.8, 5.49, 4.01], [1.8, 10.43, 0.33], [0.8, 9.64, 5.81], [2.32, 6.03, 1.18], [7.4, 2.26, 3.63], [5.64, 5.46, 8.69], [1.65, 8.6, 3.17], [7.4, 1.68, 6.8], [3.49, 7.36, 10.2], [8.48, 0.11, 2.12], [3.58, 4.64, 4.85], [0.91, 5.17, 3.73], [9.14, 2.96, 5.04], [8.38, 2.66, 1.47], [5.78, 8.06, 8.47], [2.53, 3.21, 2.04], [9.16, 1.21, 10.13], [10.05, 8.95, 3.8], [7.12, 9.2, 1.2], [0.1, 0.19, 2.44], [0.02, 4.56, 0.72], [3.51, 1.24, 0.84], [4.47, 6.97, 6.76], [10.63, 1.99, 7.13], [10.27, 7.32, 6.76], [6.21, 5.86, 5.33], [1.81, 7.09, 5.55], [9.34, 7.41, 1.48], [4.32, 7.58, 3.95], [5.92, 3.21, 5.29], [10.83, 6.23, 9.2], [2.11, 6.99, 8.21], [6.15, 10.19, 6.21], [8.04, 6.25, 8.75], [6.75, 0.27, 9.1], [5.02, 1.98, 3.04], [7.41, 7.9, 6.54], [1.88, 0.83, 8.89], [2.1, 4.46, 9.61], [9.65, 9.69, 0.4], [8.3, 0.32, 4.74], [10.18, 3.77, 8.88], [6.3, 6.5, 0.49], [7.59, 7.98, 3.36], [4.81, 3.31, 7.61], [7.91, 4.83, 6.69], [7.48, 3.32, 9.44], [10.71, 0.93, 4.81], [4.3, 1.26, 5.66], [0.18, 2.73, 2.84], [2.68, 0.22, 3.13], [4.21, 9.69, 9.51], [10.75, 4.91, 6.17], [6.19, 0.94, 1.03], [8.47, 5.07, 0.22], [4.36, 9.49, 1.3], [7.81, 9.0, 9.71], [5.63, 10.39, 3.67], [6.63, 4.47, 2.96], [5.83, 3.83, 0.47], [0.82, 7.73, 0.05], [9.05, 10.41, 7.36]], "Ta": [[7.52, 4.17, 4.73], [6.77, 5.06, 10.18], [0.91, 8.37, 7.21], [1.7, 6.21, 10.03], [4.45, 0.22, 2.33], [3.32, 0.39, 10.0], [1.35, 4.61, 2.0], [6.6, 6.3, 7.19], [8.76, 9.08, 2.26], [0.77, 10.03, 3.93], [3.81, 8.07, 8.37], [9.25, 1.04, 6.31], [3.52, 6.48, 5.17], [6.44, 2.71, 1.89], [4.03, 3.05, 5.99]]}}, "density": {"method": "The volume that VASP's r²SCAN+rVV10 gave after the learned potential's quench.", "known_error": "It was 4% from the measured density (root mean square) in 45 oxide glasses and dense films.", "g_per_cm3": 8.71}, "thermal_conductivity": {"method": "Calculated by the harmonic theory of Allen and Feldman, in r²SCAN+rVV10 without spin, by our plane-wave PAW DFT code. That relaxed the cell's atoms again at its volume, to 0.003 eV/Å, and found its force constants by perturbation theory, at 500 eV and Γ. They were interpolated to 4×4×4 wavevectors, with the long-ranged forces of the Born charges. A mode's diffusivity sums its couplings to the others by the heat flux, and we gave that sum's delta function a Gaussian's standard deviation of 1.1 meV, which is four spacings of the lower half of the modes. The modes have Bose–Einstein statistics, and the structure is frozen at every temperature. Anharmonicity, the long free paths of sound waves, any electrons' heat and a film's interfaces are left out.", "known_error": "It usually reads low, and it failed its check on films. For about 55 bulk oxide glasses at room temperature, it gave a median 0.8 of the measured value, and 0.65 to 1.1 for eight in ten. About a quarter of those were measured as diffusivities, which we multiplied by our own heat capacities. For 19 oxide and nitride films the median was 0.8 too, but that range was 0.5 to 1.6, and it predicted the changes between one laboratory's films no better than assuming none. In–Zn and In–Ga–Zn oxides read 0.45 to 0.75, and no oxide of Hf or Zr could be checked. Other temperatures are nearly unchecked, and the cold values can be much lower still, as Si₃N₄'s was at 100 K.", "at_300_k_w_per_m_k": 0.701, "along_x_y_and_z_at_300_k_w_per_m_k": [0.673, 0.718, 0.712], "by_temperature_w_per_m_k": {"100 K": 0.353, "150 K": 0.479, "200 K": 0.576, "250 K": 0.648, "300 K": 0.701, "400 K": 0.768, "500 K": 0.806, "600 K": 0.83}}, "dielectric_response": {"method": "Perturbation theory in r²SCAN+rVV10 by our DFT code, on a shifted 2×2×2 mesh, with the ions' part from the harmonic modes at Γ. One soft mode can dominate that part in a cell.", "known_error": "These weren't themselves checked against measurements. In 356 oxide cells both constants were a median 2% above those of a method in VASP, whose static constant erred by about 25% against measured oxides. That one was 1.6 to 1.8 times too high for five of nine films with much La or Zr, and only 0.4 to 0.6 of the four highest measured constants, those of Nb₂O₅, SrTa₂O₆, LaLuO₃ and a bismuth borate.", "electronic_dielectric_constant": 4.23, "static_dielectric_constant": 19.3, "mean_born_charges_e": {"Hf": 4.98, "Lu": 3.93, "O": -2.39, "Ta": 5.68}}, "run_times": ["r²SCAN+rVV10 relaxation, perturbation theory with a field and Allen–Feldman sums in our DFT code (99 atoms): 745 s on 16 vCPUs (AMD EPYC)."]}